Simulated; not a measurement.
{"formula": "BiFeO3", "space_group": "P4mm", "property": "vacancy", "of": {"defect": "O vacancy", "charge": 0}, "method": {"name": "r²SCAN+U (U = 2.5 eV on Fe) supercell, relaxed in a fixed cell", "program": "dft"}, "notes": ["Only the neutral defect was calculated, though in a crystal with a gap a charged one may cost less.", "An element's sites are numbered in the order in which the structure lists them.", "The values leave out spin–orbit coupling.", "The remaining notes are on the crystal's structure and ground state.", "In our tests on oxides, the gap in r²SCAN with a U missed measured ones by 0.5 eV on average, and was about as often too wide as too narrow.", "With spin–orbit coupling a gap in r²SCAN+U is usually too narrow, so it needn't be nearer the real one than the gap without.", "r²SCAN+U can choose the wrong magnetic order, or give one to a crystal that really has none."], "structure": {"cell": {"a": 3.721, "c": 4.788}, "sites": [["Bi", "1a", 0, 0, 0], ["Fe", "1b", 0.5, 0.5, 0.4299], ["O", "1b", 0.5, 0.5, 0.8123], ["O", "2c", 0.5, 0, 0.2826]], "relaxed_in": "r²SCAN+U (U = 2.5 eV on Fe)", "starting_structure": "a calculated one from the Open Quantum Materials Database"}, "values": {"formation_energy_with_its_atom_put_in_its_element_eV": null, "element_as": null, "change_of_net_moment_muB": null}, "ground_state": {"method": "r²SCAN+U", "program": "dft", "energy_above_hull_meV_per_atom": 19, "magnetic_order": "antiferromagnetic"}, "notes_on_the_results": {"notes": ["Its energy isn't settled. The crystal itself has a lower form, into which the defect lets it relax. With the atom put back, the supercell of 80 atoms relaxes to 4 meV per atom under the crystal, or 0.31 eV in all. There O has moved furthest, by 0.28 Å, and to within 0.1 Å the space group is Fmm2. In a supercell of 80 atoms that repeats every 10.5 Å, the calculation gave 3.20 eV for the vacancy on O2, against O₂'s fitted energy. The vacancy is set against the supercell relaxed without it, which lies 0.31 eV under the undistorted crystal. A lone vacancy's energy in this crystal may be very different, so nothing here counts as a value. A learned potential (PET-OMat) finds the crystal itself ready to distort, as DFT does, so DFT started from the undistorted crystal. Other minima weren't looked for, and one may be lower.", "The remaining notes are on the crystal's structure and ground state.", "Another structure of this formula, a measured one (COD 2102909) in space group R3c, lies 15 meV per atom below the crystal."]}, "run_times": {"this_property": ["The learned potential PET-OMat, relaxations of a supercell with a vacancy (79 atoms, 2 defect positions): 1.9 min on 16 vCPUs (AMD EPYC).", "r²SCAN+U relaxation in a fixed cell, 7 runs (9 k-points, spin-polarised): from 1.7 min (79 atoms, 6 steps) to 7.0 min (79 atoms, 8 steps) on 16 vCPUs (AMD EPYC), summing to 22 min.", "r²SCAN+U single point, 2 runs (10 atoms, spin-polarised): 9 s (72 k-points) and 13 s (128 k-points) on 4 vCPUs (AMD EPYC).", "r²SCAN+U single point, 2 runs (16 k-points, spin-polarised): 89 s (80 atoms) and 1.8 min (79 atoms) on 16 vCPUs (AMD EPYC).", "Together these used 7.2 vCPU-hours.", "Its runs, timed or not, include those on the perfect crystal, but not any shared ones behind its element's energy."]}}